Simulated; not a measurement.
{"formula": "C40H18F10O8", "space_group": "P-1", "property": "electric field gradients and quadrupole couplings", "method": {"name": "r²SCAN+rVV10", "program": "dft", "known_error": "In our tests on 74 crystals, 83 quadrupole couplings of various elements lay typically 10% from the measured ones, and within 25% four times in five, though small ones can be far off."}, "notes": ["The gradients are for atoms at rest. Vzz is the tensor's principal value of largest size. A coupling is the size of eQVzz/h, for the isotope's tabulated quadrupole moment Q (Stone, IAEA, INDC(NDS)-0833, 2021). A site's number counts its element's sites in the structure's order.", "Our tests had no ²H. Where water or a CH₃, NH₃ or NH₄ group turns, a measured coupling is an average, and can be far smaller.", "The remaining notes are on the crystal's structure and ground state.", "In a crystal of molecules, the gap in r²SCAN+rVV10 was typically 35 to 45% narrower than by G₀W₀ in our tests."], "caution": "Some of these results are doubtful; see the notes after them.", "structure": {"cell": {"a": 5.829, "b": 7.227, "c": 19.046, "alpha": 96.25, "beta": 92.34, "gamma": 92.85}, "sites": [["C", "2i", 0.0051, 0.0816, 0.0213], ["C", "2i", 0.0147, 0.2269, 0.06], ["C", "2i", 0.0357, 0.3996, 0.1065], ["C", "2i", 0.0615, 0.6343, 0.6795], ["C", "2i", 0.0842, 0.1406, 0.6143], ["C", "2i", 0.0844, 0.1253, 0.6862], ["C", "2i", 0.0898, 0.6531, 0.6085], ["C", "2i", 0.2231, 0.6606, 0.8049], ["C", "2i", 0.2445, 0.6827, 0.7287], ["C", "2i", 0.2738, 0.224, 0.5864], ["C", "2i", 0.273, 0.1892, 0.7312], ["C", "2i", 0.2726, 0.1599, 0.8075], ["C", "2i", 0.2988, 0.7229, 0.5867], ["C", "2i", 0.4552, 0.7507, 0.7067], ["C", "2i", 0.4622, 0.2909, 0.6301], ["C", "2i", 0.4609, 0.2737, 0.7017], ["C", "2i", 0.4811, 0.7721, 0.6359], ["C", "2i", 0.4904, 0.9117, 0.0963], ["C", "2i", 0.4936, 0.7359, 0.0529], ["C", "2i", 0.4977, 0.5844, 0.0189], ["H", "2i", 0.0514, 0.3865, 0.4298], ["H", "2i", 0.1005, 0.4191, 0.3031], ["H", "2i", 0.0835, 0.5, 0.9105], ["H", "2i", 0.2111, 0.4603, 0.1083], ["H", "2i", 0.3196, 0.7384, 0.5313], ["H", "2i", 0.324, 0.9729, 0.0924], ["H", "2i", 0.3564, 0.1735, 0.3811], ["H", "2i", 0.3759, -0.0113, 0.9172], ["H", "2i", 0.4048, 0.213, 0.2542], ["O", "2i", 0.0028, 0.6295, 0.8206], ["O", "2i", 0.1071, 0.1733, 0.8433], ["O", "2i", 0.3838, 0.6691, 0.8478], ["O", "2i", 0.4807, 0.113, 0.829], ["F", "2i", 0.0977, 0.9607, 0.2895], ["F", "2i", 0.094, 0.9279, 0.4283], ["F", "2i", 0.2748, 0.2414, 0.5177], ["F", "2i", 0.3582, 0.6529, 0.2584], ["F", "2i", 0.358, 0.6261, 0.3972]], "relaxed_in": "r²SCAN+rVV10", "starting_structure": "a measured one from the Crystallography Open Database"}, "values": {"sites": {"C1": {"Vzz_1e21_V_per_m2": -1.39, "asymmetry": 0.84}, "C2": {"Vzz_1e21_V_per_m2": -2.29, "asymmetry": 0.14}, "C3": {"Vzz_1e21_V_per_m2": 4.59, "asymmetry": 0.55}, "C4": {"Vzz_1e21_V_per_m2": 3.41, "asymmetry": 0.11}, "C5": {"Vzz_1e21_V_per_m2": 4.29, "asymmetry": 0.36}, "C6": {"Vzz_1e21_V_per_m2": 3.69, "asymmetry": 0.8}, "C7": {"Vzz_1e21_V_per_m2": 2.95, "asymmetry": 0.11}, "C8": {"Vzz_1e21_V_per_m2": -3.38, "asymmetry": 0.92}, "C9": {"Vzz_1e21_V_per_m2": 2.16, "asymmetry": 0.75}, "C10": {"Vzz_1e21_V_per_m2": 4.06, "asymmetry": 0.63}, "C11": {"Vzz_1e21_V_per_m2": 0.6, "asymmetry": 0.5}, "C12": {"Vzz_1e21_V_per_m2": 2.77, "asymmetry": 0.96}, "C13": {"Vzz_1e21_V_per_m2": 3.32, "asymmetry": 0.11}, "C14": {"Vzz_1e21_V_per_m2": 3.48, "asymmetry": 0.12}, "C15": {"Vzz_1e21_V_per_m2": 4.33, "asymmetry": 0.37}, "C16": {"Vzz_1e21_V_per_m2": 3.59, "asymmetry": 0.83}, "C17": {"Vzz_1e21_V_per_m2": 3.03, "asymmetry": 0.04}, "C18": {"Vzz_1e21_V_per_m2": 4.83, "asymmetry": 0.5}, "C19": {"Vzz_1e21_V_per_m2": -2.19, "asymmetry": 0.11}, "C20": {"Vzz_1e21_V_per_m2": -1.48, "asymmetry": 0.85}, "H1": {"Vzz_1e21_V_per_m2": 2.89, "asymmetry": 0.06, "isotope": "2H", "quadrupole_coupling_size_MHz": 0.2, "highest_NQR_line_MHz": 0.153}, "H2": {"Vzz_1e21_V_per_m2": 2.87, "asymmetry": 0.04, "isotope": "2H", "quadrupole_coupling_size_MHz": 0.198, "highest_NQR_line_MHz": 0.151}, "H3": {"Vzz_1e21_V_per_m2": 2.62, "asymmetry": 0.09, "isotope": "2H", "quadrupole_coupling_size_MHz": 0.181, "highest_NQR_line_MHz": 0.14}, "H4": {"Vzz_1e21_V_per_m2": 2.65, "asymmetry": 0.08, "isotope": "2H", "quadrupole_coupling_size_MHz": 0.183, "highest_NQR_line_MHz": 0.141}, "H5": {"Vzz_1e21_V_per_m2": 2.88, "asymmetry": 0.05, "isotope": "2H", "quadrupole_coupling_size_MHz": 0.199, "highest_NQR_line_MHz": 0.152}, "H6": {"Vzz_1e21_V_per_m2": 2.66, "asymmetry": 0.09, "isotope": "2H", "quadrupole_coupling_size_MHz": 0.184, "highest_NQR_line_MHz": 0.142}, "H7": {"Vzz_1e21_V_per_m2": 2.88, "asymmetry": 0.05, "isotope": "2H", "quadrupole_coupling_size_MHz": 0.199, "highest_NQR_line_MHz": 0.152}, "H8": {"Vzz_1e21_V_per_m2": 2.61, "asymmetry": 0.1, "isotope": "2H", "quadrupole_coupling_size_MHz": 0.18, "highest_NQR_line_MHz": 0.14}, "H9": {"Vzz_1e21_V_per_m2": 2.82, "asymmetry": 0.04, "isotope": "2H", "quadrupole_coupling_size_MHz": 0.195, "highest_NQR_line_MHz": 0.148}, "O1": {"Vzz_1e21_V_per_m2": 16.1, "asymmetry": 0.39, "Vzz_axis": "at 36° to its shortest bond (to C)", "isotope": "17O", "quadrupole_coupling_size_MHz": 9.96, "highest_NQR_line_MHz": 2.91}, "O2": {"Vzz_1e21_V_per_m2": -15.2, "asymmetry": 0.08, "Vzz_axis": "at 90° to its shortest bond (to C)", "isotope": "17O", "quadrupole_coupling_size_MHz": 9.39, "highest_NQR_line_MHz": 2.81}, "O3": {"Vzz_1e21_V_per_m2": -15.0, "asymmetry": 0.04, "Vzz_axis": "at 89° to its shortest bond (to C)", "isotope": "17O", "quadrupole_coupling_size_MHz": 9.27, "highest_NQR_line_MHz": 2.78}, "O4": {"Vzz_1e21_V_per_m2": 15.9, "asymmetry": 0.39, "Vzz_axis": "at 35° to its shortest bond (to C)", "isotope": "17O", "quadrupole_coupling_size_MHz": 9.82, "highest_NQR_line_MHz": 2.86}, "F1": {"Vzz_1e21_V_per_m2": 28.9, "asymmetry": 0.17}, "F2": {"Vzz_1e21_V_per_m2": 29.1, "asymmetry": 0.1}, "F3": {"Vzz_1e21_V_per_m2": 28.8, "asymmetry": 0.17}, "F4": {"Vzz_1e21_V_per_m2": 29.0, "asymmetry": 0.17}, "F5": {"Vzz_1e21_V_per_m2": 29.2, "asymmetry": 0.09}}}, "ground_state": {"method": "r²SCAN+rVV10", "program": "dft", "energy_above_hull_meV_per_atom": 422, "magnetic_order": "none"}, "notes_on_the_results": {"notes": ["By Löwdin's projections, O1's p orbital along the axis of Vzz holds 1.26 electrons, and the two across it 1.71 each on average; O2's p orbital along the axis of Vzz holds 1.80 electrons, and the two across it 1.46 each on average; O4's p orbital along the axis of Vzz holds 1.26 electrons, and the two across it 1.70 each on average. These counts move charge from anions to cations, so they compare only between sites with like neighbours, and to about 0.03 electron. In our tests such counts followed large changes of a gradient, but not always those of about 10%.", "Where the asymmetry is near 1, Vzz's sign and axis say little.", "The remaining notes are on the crystal's structure and ground state.", "Its volume ends 8% smaller than in the measured structure from which it began. The calculation leaves out thermal and zero-point expansion."]}, "run_times": {"this_property": ["r²SCAN+rVV10 single point with electric field gradients (76 atoms, 60 k-points): 69 s on 16 vCPUs (Intel Xeon).", "r²SCAN+rVV10 single point (76 atoms, 60 k-points): 2.0 min on 16 vCPUs (Intel Xeon).", "Together these used 50 vCPU-minutes."]}}